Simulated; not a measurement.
{"formula": "MgBeSi2P4", "space_group": "I-4", "property": "point defect", "of": {"defect": "Mg on Be's site"}, "method": {"name": "DD-RSH-CAM supercell at one k-point, with the atoms held where r²SCAN left them after a search in PBEsol, and corrected for its size", "program": "VASP 6.6.1, with our DFT code for the band gap and the permittivities, and pydefect 0.10.1 for the correction", "known_error": "This sort of defect wasn't checked systematically, but donors' levels deeper than 0.1 eV were 0.4 eV from measured ones on average, and anion vacancies' 0.2 eV."}, "notes": ["Charges from +2 to −2 were calculated, in a supercell of 48 atoms whose images lie 10.0 Å apart. There, at one mean-value k-point, away from Γ, VASP relaxed 13 defect structures with PBEsol, and then, with r²SCAN, the best at each charge that the defect held. A relaxation stops, often at its first step in the second functional, once it is predicted to gain under 4 meV more in the first or 8 meV in the second, and that gain is counted. One that runs out of steps may have up to 50 meV left. The size correction (after Kumagai and Oba) uses a static permittivity of 10.1 to 10.4 by axis.", "An electron that might trap itself beside it wasn't sought. Only the nearest neighbours are listed, so longer bonds may be left out.", "The remaining notes are on the crystal's structure and ground state.", "The gap in r²SCAN is typically 20 to 30% too narrow, by our tests."], "structure": {"cell": {"a": 5.368, "c": 10.417}, "sites": [["Mg", "2a", 0, 0, 0], ["Be", "2c", 0, 0.5, 0.25], ["Si", "2b", 0, 0, 0.5], ["Si", "2d", 0, 0.5, 0.75], ["P", "8g", 0.2288, 0.2354, 0.3657]], "relaxed_in": "r²SCAN", "starting_structure": "a calculated one from the Open Quantum Materials Database"}, "values": {"host_band_gap_eV": 2.09, "stable_charges": [0], "transition_levels": []}, "ground_state": {"method": "r²SCAN", "program": "our DFT code", "energy_above_hull_meV_per_atom": 54, "magnetic_order": "none"}, "notes_on_the_results": {"notes": ["VASP then ran DD-RSH-CAM on one of the defect's structures and on the perfect cell, with the atoms held. Those are the states that were stable in r²SCAN or might become so, and the hybrid hasn't tested any other charge. The valence-band top is the perfect cell's highest level, moved by r²SCAN's step from its k-point to the true top, and the gap of 2.1 eV is DD-RSH-CAM's by our DFT code. DD-RSH-CAM's share of exact exchange falls from 100% at short range to 12% at long range, which is the inverse of the crystal's electronic permittivity, and is half way between at 0.4 Å.", "The defect is neutral at every Fermi level, with no level found in the gap. No positive state was found to be stable in the gap. No negative state was found to be stable in the gap.", "Counting from the valence-band top, the study from r²SCAN's energies, in HSE06's gap of 2.0 eV, has no level in the gap.", "At a charge of 0, it has 4 P at 2.47 Å, where Be had 4 P at 2.23 Å."]}, "run_times": {"this_property": ["Our DFT code, r²SCAN DFPT permittivity and Born charges with their ground state (8 atoms, 5×5×5 k-mesh, further k-points of its own for the field's response): 12 s on 16 vCPUs (AMD EPYC).", "Our DFT code, RPA@r²SCAN dielectric matrix at one q-point with its ground state (8 atoms, 4 k-points, 626 empty bands, 150 eV screening cutoff): 9 s on 16 vCPUs (Intel Xeon).", "Our DFT code, DD-RSH-CAM single point (8 atoms, 75 k-points): 24 s on 16 vCPUs (AMD EPYC).", "Our DFT code, DD-RSH-CAM's screened stand-in single point with band energies (8 atoms, 75 k-points, bands at 4 k-points): 58 s on 16 vCPUs (Intel Xeon).", "Our DFT code, r²SCAN single point (8 atoms, 75 k-points): 4 s on 4 vCPUs (Intel Xeon 6975P-C).", "Our DFT code, HSE06 single point with band energies (8 atoms, 75 k-points, bands at 4 k-points): 44 s on 16 vCPUs (Intel Xeon).", "Our DFT code, r²SCAN single point with band energies (8 atoms, 128 k-points, bands at 4 k-points): 4 s on 4 vCPUs (AMD EPYC 9R45).", "Our DFT code, r²SCAN DFPT Γ-point phonons, permittivity and Born charges with their ground state (8 atoms, 5×5×5 k-mesh, further k-points of its own for the field's response): 52 s on 4 vCPUs (Intel Xeon 6975P-C).", "pydefect, finite-size charge corrections, 14 runs: 2 to 3 s each on 4 vCPUs (AMD EPYC), summing to 39 s.", "Its runs, timed or not, include those on the perfect crystal, and the semilocal search for the defect's structures."]}}